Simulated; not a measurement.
{"formula": "Ba2RhPtGa6", "space_group": "R-3m", "property": "relaxed structure and formation energy", "method": {"name": "r²SCAN", "program": "dft", "known_error": "On alloys and other crystals with few anions or none in our tests, it missed measured formation enthalpies by 0.05 eV per atom and volumes by 1.5% on average. Its competing phases and elements may have used any of our builds. Put on one zero, their energies agreed within 0.13 meV per atom in nine of ten, but about one magnetic run in fifty ended in another state."}, "notes": ["A learned potential took the relaxation's first steps, and DFT finished it. No distortion of lower symmetry was looked for, except any that an order of spins or orbitals brings, so the crystal may be unstable against one.", "The values with spin–orbit coupling rest on a further run, with no atom moved. All the others leave it out.", "The hull is built from a list of measured and predicted phases of these elements, in the same method. Most of those were relaxed by a learned potential and then loosely by DFT, which in a few left the potential's cell as it was.", "In our tests the cohesive energies of 22 transition metals missed by 0.4 eV per atom on average, and a compound carries its elements' errors in proportion.", "The states at the Fermi level are averaged over about 0.1 eV.", "The formation energy is relative to bcc Ba, fcc Rh, fcc Pt and α-Ga.", "Our list of phases has no other structure of this formula, so none was compared."], "values": {"formation_energy_eV_per_atom": -0.652, "energy_above_hull_meV_per_atom": 28, "cohesive_energy_eV_per_atom": 3.87, "band_gap_eV": 0.0, "states_at_fermi_level_per_eV_per_atom": 0.37, "unenhanced_sommerfeld_coefficient_mJ_per_K2_per_mol_of_atoms": 0.86, "density_g_per_cm3": 7.42, "volume_Å3_per_atom": 22.16, "magnetic_order": "none", "formation_energy_with_spin_orbit_eV_per_atom": -0.648, "band_gap_with_spin_orbit_eV": 0.0, "states_at_fermi_level_with_spin_orbit_per_eV_per_atom": 0.38, "dimensions_of_bonding": 3, "is_polar": false, "nearest_neighbours_Å": {"Rh–Ga": 2.44, "Pt–Ga": 2.57, "Ba–Ga": 3.51}, "neighbours": {"Ba": "12 Ga (3 at 3.51 and 9 at 3.57 Å), 1 Rh at 3.66 Å, 3 Pt at 3.86 Å and 3 Ba at 4.05 Å", "Rh": "6 Ga at 2.44 Å and 2 Ba at 3.66 Å", "Pt": "6 Ga at 2.57 Å and 6 Ba at 3.86 Å [icosahedron]", "Ga": "1 Rh at 2.44 Å, 1 Pt at 2.57 Å, 4 Ga (2 at 2.66 and 2 at 2.89 Å) and 4 Ba (1 at 3.51 and 3 at 3.57 Å)"}, "lowest_mixture_of_other_formulas": [{"formula": "BaGa4", "space_group": "I4/mmm", "share_of_atoms": 0.438, "formation_energy_eV_per_atom": -0.509, "structure_is_from": "the Materials Project"}, {"formula": "BaRh2Ga3", "space_group": "Cmcm", "share_of_atoms": 0.3, "formation_energy_eV_per_atom": -0.721, "structure_is_from": "OQMD"}, {"formula": "BaPt2Ga2", "space_group": "P2_1/c", "share_of_atoms": 0.188, "formation_energy_eV_per_atom": -0.92, "structure_is_from": "the Materials Project"}, {"formula": "BaPtGa", "space_group": "P2_13", "share_of_atoms": 0.075, "formation_energy_eV_per_atom": -0.92, "structure_is_from": "OQMD"}], "energy_above_that_mixture_meV_per_atom": 28}, "structure": {"cell": {"a": 6.575, "c": 17.759}, "sites": [["Ba", "6c", 0, 0, 0.2062], ["Rh", "3a", 0, 0, 0], ["Pt", "3b", 0, 0, 0.5], ["Ga", "18h", 0.1347, 0.8653, 0.6158]], "relaxed_in": "r²SCAN", "before_relaxation": {"source": "a calculated one from the Alexandria database", "space_group": "R-3m", "cell": {"a": 6.658, "c": 17.892}, "sites": [["Ba", "6c", 0, 0, 0.2085], ["Rh", "3a", 0, 0, 0], ["Pt", "3b", 0, 0, 0.5], ["Ga", "18h", 0.1361, 0.8639, 0.6143]]}}, "notes_on_the_results": {"notes": ["No lower state came from starting with parallel or opposed spins."]}, "run_times": {"relaxation_and_ground_state": ["The learned potential PET-MAD, first guess at the structure, which DFT may not use (10 atoms): 12 s on 4 vCPUs (AMD EPYC).", "r²SCAN single point, 6 runs (10 atoms): from 9 s (162 k-points, light settings) to 20 s (432 k-points) on 4 vCPUs (AMD EPYC), summing to 76 s.", "r²SCAN single point, 3 runs (20 atoms, spin-polarised, light settings): from 11 s (81 k-points) to 28 s (100 k-points) on 16 vCPUs (AMD EPYC), summing to 61 s.", "r²SCAN relaxation (10 atoms, 6×6×6 k-mesh, 6 steps): 11 s on 16 vCPUs (AMD EPYC).", "r²SCAN single point with band energies (10 atoms, 6×6×6 k-mesh, bands at 111 k-points): 12 s on 16 vCPUs (AMD EPYC).", "r²SCAN single point with density of states (10 atoms, 108 k-points, 864-point k-mesh for the density of states): 9 s on 16 vCPUs (AMD EPYC).", "r²SCAN+SOC single point with density of states (10 atoms, 108 k-points, 864-point k-mesh for the density of states): 26 s on 16 vCPUs (AMD EPYC).", "Together these used 38 vCPU-minutes."]}}